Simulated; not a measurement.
{"film": "amorphous Ga–Zn oxide (Ga:Zn = 1:1)", "defect": "one added H", "method": "Plane-wave PAW DFT in VASP 6.6.1, with the potentials In_d, Ga_d_GW, Zn, O and H, at 450 eV, in a periodic amorphous cell of about 72 metal atoms, made self-consistent at the one k-point (¼, ¼, ¼). Each run begins with a rough one in PBEsol, which in a charged cell gives a BRMIX warning, as it starts from neutral atoms. Every run is a single point at a structure that r²SCAN relaxed in our DFT code, in a cell that a learned potential had quenched. A defect's structure is a minimum from a search about one site. It needn't be the lowest there, nor its charge the stable one. The cell has one defect for about 100 O, and a uniform background cancels any charge. Its O are matched to the perfect film's by the least movement, which also names any vacant site, and a distance from the defect is from the nearest of that site and its H. r²SCAN and LAK are meta-GGAs, and HSE06 is a screened hybrid. A quadrupole coupling, as NMR sees it, is C_Q = eQV_zz/h, where V_zz is the largest principal value in size of the electric field gradient at the nucleus, with the atoms at rest and no spin. η is that tensor's asymmetry, from 0 to 1, and near 1 the sign of C_Q means little. Q is 2.85783 for ²H, −25.58 for ¹⁷O, 772 for ¹¹⁵In, 107 for ⁷¹Ga and 122 for ⁶⁷Zn, in mb (Pyykkö, Mol. Phys. 116, 1328, 2018), the last good to 8%. The cores are frozen, so their polarisation is left out. The atoms described are any H, any hydroxyl's O, the nearest metal to any H on metal and, where electrons are trapped, the nearby metal or pair of metals whose spheres gain most s electrons in r²SCAN. Beside an H, those must also match the metals that hold the electrons in our DFT code. If that leaves no O or no metal, the most changed one is added, which is that within 4 Å whose 1s level the defect moves most, up or down. In, Ga and Zn count as bonded to O within 2.65, 2.35 and 2.5 Å, and to H within 2.45, 2.2 and 2.25, and H to O within 1.3.", "film's_making": "The film is modelled by 8 cubic, periodic and stoichiometric cells of 162 atoms, with no surface and no hydrogen of their own. A learned potential cooled each from a melt, at 10 K/ps from 1,900 to 700 K, at no pressure. r²SCAN relaxed the cells to zero pressure, though a cube keeps a shear stress of about 1 GPa, and aged them: it put a vacancy (neutral, and +2) or a proton at each O, or a hydride beside each metal atom, relaxed, undid that and relaxed again, and kept any form that was over 0.04 eV lower with no O–O or metal–metal bond. A wider search can still find lower ones. A sputtered or ALD film isn't made so, and its structure may differ.", "known_errors": "Against PySCF's r²SCAN with all electrons in 11 small molecules, the gradients at In, Ga and Zn were on average 10 to 12% too small with the usual potentials, and 2 to 4% with semicore ones, which free the next s and p shells. With either they were about 4% too small at O, and 3% too large at H. In four cells of amorphous InGaZnO₄, semicore potentials raised In's by 10%, Ga's by 9% and Zn's by 4%. No value here is corrected for that. In five defects' cells with the usual potentials, a cutoff of 600 eV or four k-points moved an element's in r²SCAN by under 1% on average. No larger cell was tried, and no second code has repeated a film.", "lab_check": "Against seven measured couplings of Zn, Ga and O in crystalline oxides and hydroxides, r²SCAN's median miss was 20%, which misses our bar of 15%, LAK's 20% and HSE06's 18%. r²SCAN's were 20 to 26% too small at three Ga, 43% at the one Zn, and up to 17% too large at three O. With semicore potentials, which we tried afterwards, its median miss was 18%. We found none at In or H, or in a film.", "series": "Quadrupole couplings: added H atoms in amorphous Ga–Zn oxide (Ga:Zn = 1:1)", "cell": {"name": "cell 6, site 135, from a later search", "atoms_with_no_defect": "Ga36 Zn36 O90", "side_Å": 12.66, "film's_density_g/cm³": 5.17}, "charge": "−1", "hydrogen_is": "H on metal", "atoms_within_4_Å_of_the_defect_or_described_below,_by_their_numbers_in_this_cell,_xyz_in_Å": "H 162: 0.00 0.00 0.00; Zn 43: 0.50 1.47 -0.36; Ga 22: -0.20 -2.00 -0.72; Ga 21: -1.30 -0.61 1.89; O 83: -0.14 -0.95 -2.22; O 88: 0.43 -0.24 2.44; O 148: -1.63 -1.83 0.48; O 92: -0.68 2.70 0.59; O 125: 1.06 -2.61 0.53; Zn 70: -1.33 0.71 -2.62; O 127: 0.15 1.96 -2.31; Zn 65: -2.44 1.89 0.20; O 126: -2.52 0.73 1.70; O 113: 2.30 2.18 -0.07; O 116: 3.15 -0.46 0.13; Zn 36: 1.48 -1.90 2.26; O 121: -2.73 1.55 -1.67; Zn 46: 1.71 1.23 -3.07; Ga 31: -0.32 3.15 2.30; Zn 38: 3.37 -1.47 -1.56; Ga 24: 3.72 1.24 -0.79", "about_this_form": ["This form came from a search for H on metal, which usually isn't the lowest at this charge: in r²SCAN a hydroxyl beside a metal–metal bond is often lower."], "nuclei": [{"nucleus": "²H of atom 162", "is": "an H on metal", "neighbours_(and_how_many_O_each_metal_has)": "Zn at 1.59 Å (3 O), Ga at 2.14 Å (4 O); nearest O at 2.42 and 2.49 Å", "C_Q_MHz": {"r²SCAN": 0.069, "LAK": 0.072, "HSE06": 0.071}, "η": {"r²SCAN": 0.2, "LAK": 0.21, "HSE06": 0.2}}, {"nucleus": "¹⁷O of atom 127", "is": "the most changed O within 4 Å", "neighbours_(and_how_many_O_each_metal_has)": "Zn at 1.88 Å (4 O), Zn at 1.96 Å (4 O), Zn at 1.97 Å (4 O), Zn at 2.04 Å (3 O)", "from_the_defect_Å": 3.03, "in_the_perfect_film": "Zn at 1.90 Å (3 O), Zn at 1.93 Å (4 O), Zn at 1.96 Å (4 O), Zn at 1.99 Å (4 O)", "moved_from_there_Å": 0.37, "in_the_perfect_film_in_r²SCAN": {"C_Q_MHz": -2.33, "η": 0.65}, "C_Q_MHz": {"r²SCAN": -1.77, "LAK": -1.75, "HSE06": -1.79}, "η": {"r²SCAN": 0.56, "LAK": 0.53, "HSE06": 0.59}}, {"nucleus": "⁶⁷Zn of atom 43", "is": "the nearest metal to an H on metal", "neighbours": "O at 1.95, 1.95 and 2.04 Å; H at 1.59 Å; nearest metal Zn at 2.98 Å", "from_the_defect_Å": 1.59, "in_the_perfect_film": "O at 1.90, 1.95, 1.96 and 1.99 Å; nearest metal Zn at 2.95 Å", "moved_from_there_Å": 1.34, "in_the_perfect_film_in_r²SCAN": {"C_Q_MHz": -9.7, "η": 0.67}, "C_Q_MHz": {"r²SCAN": -16.8, "LAK": -17.0, "HSE06": -17.6}, "η": {"r²SCAN": 0.35, "LAK": 0.36, "HSE06": 0.35}}], "other_atoms_within_4_Å": {"columns": "the atom (and its neighbours), its distance from the defect in Å, C_Q in MHz in the perfect film in r²SCAN, the same here in r²SCAN, LAK and HSE06, and η here in r²SCAN", "rows": ["Ga 22 (4 O and 1 H, was 4 O) 2.14 -17.3 -20.3 -20.5 -21.2 0.49", "Ga 21 (4 O) 2.37 -20.7 -17.9 -17.9 -18.6 0.84", "O 83 (Ga2Zn) 2.42 4.58 -4.48 -4.21 -4.65 0.82", "O 88 (Ga2Zn) 2.49 4.74 4.85 4.59 4.98 0.34", "O 148 (Ga3) 2.50 5.98 5.95 5.53 6.18 0.14", "O 92 (GaZn3, was GaZn2) 2.84 3.93 -2.67 -2.56 -2.79 0.77", "O 125 (Ga2Zn) 2.87 3.66 4.51 4.24 4.66 0.28", "Zn 70 (4 O) 3.02 -22.8 25.2 25.5 25.7 0.66", "Zn 65 (4 O) 3.10 30.2 32.6 32.9 33.0 0.61", "O 126 (GaZn2) 3.13 4.68 4.95 4.63 5.08 0.72", "O 113 (Ga2Zn) 3.17 6.36 5.61 5.20 5.83 0.38", "O 116 (Ga2Zn) 3.19 4.38 -4.12 -3.94 -4.22 1.00", "Zn 36 (4 O) 3.31 -14.0 -15.6 -15.8 -16.0 0.47", "O 121 (GaZn2) 3.56 5.03 5.03 4.81 5.15 0.48", "Zn 46 (4 O) 3.73 25.3 -30.1 -30.4 -31.6 0.92", "Ga 31 (4 O) 3.91 -10.7 9.7 9.7 10.3 0.91", "Zn 38 (4 O) 3.99 -22.4 -22.2 -22.3 -23.3 0.25", "Ga 24 (5 O) 4.00 -2.2 -2.1 -1.9 -2.2 0.41"]}, "run_times": ["r²SCAN ground state, with core levels and field gradients, in VASP, 2 runs (162 to 163 atoms): 488 to 529 s each on 16 vCPUs (AMD EPYC, Intel Xeon).", "LAK ground state, with core levels and field gradients, in VASP (163 atoms): 671 s on 16 vCPUs (AMD EPYC).", "HSE06 ground state, with core levels and field gradients, in VASP (163 atoms): 3,126 s on 16 vCPUs (AMD EPYC)."]}